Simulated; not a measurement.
{"formula": "SrLaAuS3", "space_group": "P2_1/m", "property": "electric field gradients and quadrupole couplings", "method": {"name": "r²SCAN+rVV10", "program": "dft", "known_error": "These runs use's own PAW data, which differ from the ground state's."}, "notes": ["The gradients are for atoms at rest. Vzz is the tensor's principal value of largest size. A coupling is the size of eQVzz/h, for the isotope's tabulated quadrupole moment Q (Stone, IAEA, INDC(NDS)-0833, 2021). A site's number counts its element's sites in the structure's order.", "Spin–orbit coupling is left out, which can move the gradients at and beside Au. In our tests it moved some heavy elements' by next to nothing, and Bi's in Bi₂Se₃ by over half."], "caution": "The crystal's structure or ground state is in some doubt; see the notes after the results.", "values": {"sites": {"Sr": {"Vzz_1e21_V_per_m2": 2.7, "asymmetry": 0.42, "isotope": "87Sr", "quadrupole_coupling_size_MHz": 19.9, "highest_NQR_line_MHz": 3.27}, "La": {"Vzz_1e21_V_per_m2": 3.93, "asymmetry": 0.16, "isotope": "139La", "quadrupole_coupling_size_MHz": 19.6, "highest_NQR_line_MHz": 4.18}, "Au": {"Vzz_1e21_V_per_m2": 27.9, "asymmetry": 0.17, "Vzz_axis": "at 74° to its shortest bond (to S)", "isotope": "197Au", "quadrupole_coupling_size_MHz": 369, "highest_NQR_line_MHz": 185}, "S1": {"Vzz_1e21_V_per_m2": 9.75, "asymmetry": 0.01, "isotope": "33S", "quadrupole_coupling_size_MHz": 16.4, "highest_NQR_line_MHz": 8.18}, "S2": {"Vzz_1e21_V_per_m2": -1.46, "asymmetry": 0.5, "isotope": "33S", "quadrupole_coupling_size_MHz": 2.44, "highest_NQR_line_MHz": 1.27}, "S3": {"Vzz_1e21_V_per_m2": -9.5, "asymmetry": 0.11, "isotope": "33S", "quadrupole_coupling_size_MHz": 15.9, "highest_NQR_line_MHz": 7.99}}}, "structure": {"cell": {"a": 7.694, "b": 4.092, "c": 9.774, "beta": 103.49}, "sites": [["Sr", "2e", 0.278, 0.25, 0.3054], ["La", "2e", 0.7134, 0.25, 0.1519], ["Au", "2e", 0.1191, 0.25, 0.5868], ["S", "2e", 0.0182, 0.25, 0.814], ["S", "2e", 0.5584, 0.25, 0.8557], ["S", "2e", 0.702, 0.25, 0.4529]], "relaxed_in": "r²SCAN+rVV10", "starting_structure": "a calculated one from the Open Quantum Materials Database"}, "ground_state": {"method": "r²SCAN+rVV10", "program": "dft", "energy_above_hull_meV_per_atom": 120, "magnetic_order": "none"}, "notes_on_the_results": {"notes": ["By Löwdin's projections in the DFT code, Au's d orbitals hold 9.71 electrons, and dxy + dx²−y² − (dxz + dyz)/2 − dz² is −0.02, with z along the axis of Vzz. These counts move charge from anions to cations, so they compare only between sites with like neighbours, and to about 0.03 electron. A positive imbalance makes Vzz more positive, but uneven p orbitals, which aren't counted, often outweigh it.", "The gradient at Au is less sure than the known error says. Those of linear gold(I) were 11 to 38% too small, and those of square-planar gold(III) up to 1.9 mm/s off, most of all where the measured one is near zero.", "The remaining notes are on the crystal's structure and ground state.", "The crystal's relaxation moved far from the starting structure.", "At its size, the gap in r²SCAN+rVV10 is typically 20 to 40% too narrow, by our tests, and can be under half the real one."]}, "run_times": {"this_property": ["r²SCAN+rVV10 single point with electric field gradients (12 atoms, 120 k-points): 22 s on 4 vCPUs (Intel Xeon).", "r²SCAN+rVV10 single point (12 atoms, 120 k-points): 8 s on 16 vCPUs (AMD EPYC).", "Together these used 3.6 vCPU-minutes."]}}